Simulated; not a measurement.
{"formula": "Ca4As2Se", "space_group": "Fd-3m", "property": "infrared spectrum", "method": {"name": "r²SCAN+rVV10, from the harmonic vibrations at Γ and the Born charges, with the response to a field in r²SCAN", "program": "dft", "known_error": "In our tests of r²SCAN on 200 measured infrared and Raman lines of 41 crystals, half of the frequencies were within 1.6% and nine in ten within 7%, soft ones worst, but no intensity was compared with a measurement."}, "notes": ["By symmetry, the optical modes are A1g + Eg + 3T2g, seen in Raman spectra alone; 4T1u, seen in infrared spectra alone; and 2A2u + 2Eu + T1g + 2T2u, seen in neither.", "Only a few kinds of bond are examined in naming a mode's motion, so it may also stretch others.", "The lines are at their harmonic, transverse frequencies. Stability away from Γ wasn't calculated. Intensities are areas, averaged over directions and for a mole of the formula as it's written. A relative one has the largest as 100, and is null where symmetry forbids the line. Only the main shares of the kinetic energy are given.", "The remaining notes are on the crystal's structure and ground state.", "The gap in r²SCAN+rVV10 is typically 20 to 30% too narrow, by our tests."], "structure": {"origin_choice": 2, "cell": {"a": 12.198}, "sites": [["Ca", "32e", 0.2368, 0.2368, 0.2368], ["As", "16c", 0, 0, 0], ["Se", "8b", 0.375, 0.375, 0.375]], "relaxed_in": "r²SCAN+rVV10", "starting_structure": "a calculated one from the Alexandria database"}, "values": {"infrared_active_lines": 4, "strongest_line_cm-1": 202, "its_intensity_km_per_mol": 1579, "total_intensity_km_per_mol": 1820, "highest_polar_longitudinal_frequency_cm-1": 260, "lines": [{"frequency_cm-1": 60, "symmetry": "T2u", "relative_intensity": null, "raman_active": false, "kinetic_energy": "As 65%, Ca 35%"}, {"frequency_cm-1": 77, "symmetry": "T1u", "relative_intensity": 4, "raman_active": false, "kinetic_energy": "Se 40%, Ca 32%, As 28%"}, {"frequency_cm-1": 90, "symmetry": "T2g", "relative_intensity": null, "raman_active": true, "kinetic_energy": "Se 81%, Ca 19%"}, {"frequency_cm-1": 122, "symmetry": "Eu", "relative_intensity": null, "raman_active": false, "kinetic_energy": "As 74%, Ca 26%"}, {"frequency_cm-1": 146, "symmetry": "T1u", "relative_intensity": 2, "raman_active": false, "kinetic_energy": "As 52%, Se 36%"}, {"frequency_cm-1": 150, "symmetry": "T1g", "relative_intensity": null, "raman_active": false, "kinetic_energy": "Ca 100%"}, {"frequency_cm-1": 158, "symmetry": "Eg", "relative_intensity": null, "raman_active": true, "kinetic_energy": "Ca 100%"}, {"frequency_cm-1": 165, "symmetry": "A2u", "relative_intensity": null, "raman_active": false, "kinetic_energy": "As 75%, Ca 25%"}, {"frequency_cm-1": 191, "symmetry": "T2g", "relative_intensity": null, "raman_active": true, "kinetic_energy": "Ca 81%, Se 19%", "motion": "stretches Ca–Se"}, {"frequency_cm-1": 193, "symmetry": "T2u", "relative_intensity": null, "raman_active": false, "kinetic_energy": "Ca 65%, As 35%", "motion": "stretches Ca–As"}, {"frequency_cm-1": 202, "symmetry": "Eu", "relative_intensity": null, "raman_active": false, "kinetic_energy": "Ca 74%, As 26%", "motion": "stretches Ca–As"}, {"frequency_cm-1": 202, "symmetry": "T1u", "relative_intensity": 100, "raman_active": false, "kinetic_energy": "Ca 50%, As 49%", "motion": "stretches Ca–As"}, {"frequency_cm-1": 220, "symmetry": "T1u", "relative_intensity": 9, "raman_active": false, "kinetic_energy": "Ca 64%, As 33%", "motion": "stretches Ca–As"}, {"frequency_cm-1": 228, "symmetry": "T2g", "relative_intensity": null, "raman_active": true, "kinetic_energy": "Ca 100%"}, {"frequency_cm-1": 244, "symmetry": "A2u", "relative_intensity": null, "raman_active": false, "kinetic_energy": "Ca 75%, As 25%", "motion": "stretches Ca–As"}, {"frequency_cm-1": 259, "symmetry": "A1g", "relative_intensity": null, "raman_active": true, "kinetic_energy": "Ca 100%", "motion": "stretches Ca–Se and Ca–As"}]}, "ground_state": {"method": "r²SCAN+rVV10", "program": "dft", "energy_above_hull_meV_per_atom": 128, "magnetic_order": "none"}, "notes_on_the_results": {"notes": ["The Born charges, as means over directions and each element's atoms, are 1.90 for Ca, −2.64 for As and −2.34 for Se. A flat surface's strongest phonon polariton, at which the permittivity is −1, lies at 252 cm⁻¹."]}, "run_times": {"this_property": ["r²SCAN+rVV10 finite-difference Γ-point phonons with their ground state (14 atoms, 4×4×4 k-mesh): 55 s on 16 vCPUs (Intel Xeon).", "r²SCAN DFPT permittivity and Born charges with their ground state (14 atoms, 4×4×4 k-mesh, further k-points of its own for the field's response): 18 s on 16 vCPUs (Intel Xeon).", "Together these used 19 vCPU-minutes."]}}